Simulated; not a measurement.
{"formula": "LaCuOS", "space_group": "P4/nmm", "property": "an insulator's quasiparticle gap, as photoemission measures it", "method": {"name": "G₀W₀, starting from the crystal as relaxed in r²SCAN", "program": "dft", "settings": {"start": "HSE06"}, "as_run": ["G₀W₀ from HSE06, by the DFT code, on the structure that r²SCAN relaxed in the DFT code, with the screening's full dependence on frequency and without spin–orbit coupling or phonons. G₀W₀'s gap includes the effect of the self-energy's off-diagonal terms."], "by_quantity": ["band gap, least direct gap: G₀W₀ from HSE06"], "in_general": "One step of many-body perturbation theory corrects a starting functional's band edges for screened exchange and correlation. Excitons, phonons and spin–orbit coupling, which usually lower absorption edges, are left out. Started from r²SCAN it averaged 0.1 eV above 24 simple solids' measured gaps, and started from HSE06 0.3, scattering by 0.2. Those tests extrapolated the basis, where this calculation takes the DFT code's correction for it, and their errors needn't hold where compact d or f levels form a band edge. None of these tests had the self-energy's off-diagonal terms. The DFT code calculates the quasiparticle levels. Our own scripts extrapolate them in k-points, apply the DFT code's correction for the incomplete basis and the effect of its off-diagonal terms, interpolate the corrections onto the crystal's denser bands, and for heavy atoms may estimate spin–orbit coupling from its effect in r²SCAN."}, "caution": "Some of these results are doubtful; see the notes after them.", "values": {"band_gap_by_G₀W₀_from_HSE06_in_eV": 3.46, "least_direct_gap_by_G₀W₀_from_HSE06_in_eV": 3.46, "excess_of_the_least_direct_gap_over_the_band_gap_by_G₀W₀_from_HSE06_in_eV": 0}, "structure": {"origin_choice": 2, "cell": {"a": 3.98, "c": 8.536}, "sites": [["La", "2c", 0.25, 0.25, 0.3515], ["Cu", "2a", 0.75, 0.25, 0], ["O", "2b", 0.75, 0.25, 0.5], ["S", "2c", 0.25, 0.25, 0.8419]], "relaxed_in": "r²SCAN", "starting_structure": "a measured one from the Crystallography Open Database"}, "notes_on_the_results": {"notes": ["G₀W₀ from HSE06, by the DFT code, on the structure that r²SCAN relaxed in the DFT code, with the screening's full dependence on frequency and without spin–orbit coupling or phonons. G₀W₀'s gap includes the effect of the self-energy's off-diagonal terms.", "Band gap by G₀W₀: 3.46 eV, direct, at Γ. Other k-points, in another valley or along a flat band, lie so near an edge in energy that whether the gap is direct is too close to tell. Taken at face value, the conduction band is 0.03 eV higher at Z than at Γ.", "In HSE06, G₀W₀'s two edge states lie 3.11 eV apart. With bare exact exchange in place of HSE06's exchange and correlation they would lie 11.1 eV apart, so screening and the bands' mixing together take back 7.6 eV. The quasiparticles' weights Z are 0.77 at the top and 0.82 at the bottom. G₀W₀ changes the order of the bands at the bottom's k-point: in HSE06 another state there starts 0.22 eV lower, but G₀W₀ lifts it further.", "Convergence: 36 k-points, with the screening and the empty bands cut off at 100 eV, give an unconverged 3.01 eV between the two states that form the edges once the basis is corrected, but before the bands mix. Extrapolating the mesh, from 16 and 36 points, changes that by −0.02 eV. The DFT code's own correction for the incomplete basis, taken from two further runs on that finer mesh, one without it and one with it and with the program's own choice of bands and screening cutoff, changes it by +0.47 eV. The self-energy's off-diagonal terms, which let the bands mix, are from one more run on that mesh, with more bands, and change the gap by 0.00 eV. The numerical error is about ±0.25 eV, mostly from the basis. That error's share from the basis isn't measured for this crystal, but is taken as 40% of the correction, and at least 0.25 eV. That of the mixing is taken as 1% of the gap.", "HSE06 can mix the empty f levels of La with the d levels, which the off-diagonal terms can undo. The weights Z, the gaps between the same states and any remark on the bands' order are for the states before they mix. The compact d and f levels of Cu and La converge very slowly with the basis in GW, so where they form a band edge, the gap rests on the DFT code's correction for that basis, and may be off by a few tenths of an eV. Spin–orbit coupling changes r²SCAN's gap by under 0.02 eV.", "The self-energy's off-diagonal terms, which G₀W₀ usually leaves out, are included here. They change its band gap by 0.00 eV, and that figure may be off by an amount that isn't measured for this crystal."], "on_the_method": {"caveats": ["HSE06 can mix the empty f levels of La with the d levels, which the off-diagonal terms can undo. The weights Z, the gaps between the same states and any remark on the bands' order are for the states before they mix. The compact d and f levels of Cu and La converge very slowly with the basis in GW, so where they form a band edge, the gap rests on the DFT code's correction for that basis, and may be off by a few tenths of an eV.", "The self-energy's off-diagonal terms, which G₀W₀ usually leaves out, are included here. They change its band gap by 0.00 eV, and that figure may be off by an amount that isn't measured for this crystal.", "The numerical error is about ±0.25 eV, mostly from the basis. That error's share from the basis isn't measured for this crystal, but is taken as 40% of the correction, and at least 0.25 eV. That of the mixing is taken as 1% of the gap."], "uncertainty_of_the_calculation": {"band gap": "0.25 eV"}}}, "run_times": {"this_calculation": ["G₀W₀@HSE06 quasiparticle energies with their ground state, 2 runs (8 atoms, 349 bands, 100 eV screening cutoff): 43 s (16 k-points) and 84 s (36 k-points) on 4 vCPUs (Intel Xeon).", "G₀W₀@HSE06 quasiparticle energies without the basis correction, with their ground state (8 atoms, 36 k-points, 349 bands, 100 eV screening cutoff): 64 s on 4 vCPUs (Intel Xeon).", "G₀W₀@HSE06 quasiparticle energies with the basis correction, with their ground state (8 atoms, 36 k-points, 256 bands, 101 eV screening cutoff): 65 s on 4 vCPUs (Intel Xeon).", "G₀W₀@HSE06 quasiparticle energies with the basis correction and off-diagonal terms, with their ground state (8 atoms, 36 k-points, 316 bands, 101 eV screening cutoff): 2.2 min on 4 vCPUs (Intel Xeon).", "r²SCAN single point with band energies (8 atoms, 64 k-points, bands at 9 k-points): 9 s on 4 vCPUs (Intel Xeon).", "r²SCAN+SOC single point with band energies (8 atoms, 64 k-points, with a search for the band edges over many further k-points): 6 s on 16 vCPUs (AMD EPYC).", "Together these used 28 vCPU-minutes."]}}